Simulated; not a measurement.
{"formula": "K4La3ScTe8", "space_group": "R-3m", "property": "orbital make-up of the electronic states", "method": {"name": "r²SCAN+rVV10, with Löwdin's projections of the states", "program": "our DFT code", "known_error": "In our tests on 61 crystals, our DFT code and VASP agreed within 0.05 eV on a centre and 1 point on a share nine times in ten, but another choice of orbitals often changes a share by 10 to 60% of itself, and typically moves a centre by 0.1 eV, or by 0.3 for an early metal's d and 0.7 for a metal's p."}, "notes": ["Our DFT code projects the states on free atoms' orbitals, made orthogonal by Löwdin's method, and our own script averages over energy, so counts and shares are approximate.", "A shell's centre is the mean energy of the middle 80% of its filled states, over all its element's atoms, and its marks are the means around their 10% and 90% points. Its count includes its share of the bonds, so a formally empty shell has one too.", "Energies are from the valence-band top, and states are counted down to −12 eV, or −17 for K 3p, La 5d, Sc 3d, Te 5s and Te 5p. A shell may have gaps between its marks, so its centre is a mean and needn't be a level. Weight in a distant band can pull a mark far out, and the centre too.", "The shares of the highest filled and the lowest empty state are means over any states that are degenerate with them. Those within 0.3 eV can differ, since a flatter band nearby can outweigh that state.", "The rest of the states lies in shells that aren't named, such as most elements' outer s, or in no orbital, as between the atoms. Most metals' empty p shells aren't projected on, so their neighbours' counts and shares take in part of that weight.", "The d shells of La and Sc are wide enough to take in part of the neighbours' states, so their weight in the filled states can be too high.", "The f shell of La is empty in the free atom, so its count is mixed in from other states, and its weight in the filled states depends much on the projection.", "These states are calculated without spin–orbit coupling, which would split Te 5p.", "The remaining notes are on the crystal's structure and ground state.", "The gap in r²SCAN+rVV10 is typically 20 to 30% too narrow, by our tests.", "With spin–orbit coupling a gap in r²SCAN+rVV10 is usually too narrow, so it needn't be nearer the real one than the gap without."], "values": {"filled_shells": {"K 3p": {"electrons_per_atom": 6.0, "centre_eV": -13.54, "lower_mark_eV": -14.0, "upper_mark_eV": -13.4}, "La 5d": {"electrons_per_atom": 1.8, "centre_eV": null, "lower_mark_eV": null, "upper_mark_eV": -1.0}, "La 4f": {"electrons_per_atom": 0.2, "centre_eV": -0.81, "lower_mark_eV": -3.0, "upper_mark_eV": -0.3}, "Sc 3d": {"electrons_per_atom": 1.6, "centre_eV": -1.55, "lower_mark_eV": null, "upper_mark_eV": -1.0}, "Te 5s": {"electrons_per_atom": 1.8, "centre_eV": -9.8, "lower_mark_eV": -10.1, "upper_mark_eV": -9.6}, "Te 5p": {"electrons_per_atom": 4.8, "centre_eV": -1.4, "lower_mark_eV": -2.4, "upper_mark_eV": -0.5}}, "shares_within_0.3_eV_of_the_valence_band_top_percent": {"Te 5p": 89, "La 4f": 6, "La 5d": 2, "Sc 3d": 1, "the rest": 2}, "shares_within_0.3_eV_of_the_conduction_band_bottom_percent": {"Sc 3d": 42, "La 5d": 39, "Te 5p": 6, "La 4f": 2, "the rest": 10}, "shares_of_the_highest_filled_state_percent": {"Te 5p": 91, "La 4f": 8, "the rest": 1}, "shares_of_the_lowest_empty_state_percent": {"La 5d": 49, "Sc 3d": 34, "Te 5p": 6, "the rest": 10}}, "structure": {"cell": {"a": 9.179, "c": 24.264}, "sites": [["K", "3a", 0, 0, 0], ["K", "9e", 0.5, 0, 0], ["La", "9d", 0.5, 0, 0.5], ["Sc", "3b", 0, 0, 0.5], ["Te", "6c", 0, 0, 0.2413], ["Te", "18h", 0.1566, 0.8434, 0.5707]], "relaxed_in": "r²SCAN+rVV10", "starting_structure": "a calculated one from the Alexandria database"}, "ground_state": {"method": "r²SCAN+rVV10", "program": "our DFT code", "energy_above_hull_meV_per_atom": 21, "magnetic_order": "none"}, "notes_on_the_results": {"notes": ["Part of La 5d lies far down, among the s bands, which pull its lower mark down to −8.6 eV, and can pull its centre too, which comes out at −2.21 eV, so neither is given as a value.", "Part of Sc 3d lies far down, among the s bands, which pull its lower mark down to −5.3 eV, so that isn't given as a value.", "The highest energy at which K 3p holds most of the states is −13.38 eV, and the next band begins 2.90 eV above that."]}, "run_times": {"this_property": ["Our DFT code, r²SCAN+rVV10 single point with density of states (16 atoms, 4×4×4 k-mesh, 8×8×8 k-mesh for the density of states): 85 s on 16 vCPUs (Intel Xeon)."]}}